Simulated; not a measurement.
{"formula": "ZrO2", "space_group": "P4_2/nmc", "property": "point defect", "of": {"defect": "Be on Zr's site"}, "method": {"name": "HSE06 supercell at one k-point, with the atoms relaxed from where r²SCAN left them after a search in PBEsol, and corrected for its size, with r²SCAN's changes of energy in a larger supercell of 144 atoms", "program": "VASP 6.6.1, with our DFT code for the band gap and the permittivities, and pydefect 0.10.1 for the correction", "known_error": "This sort of defect wasn't checked systematically, but donors' levels deeper than 0.1 eV were 0.3 eV from measured ones on average, and anion vacancies' 0.5 eV; those tests had no larger supercell and no relaxation in the hybrid. This method failed a later check on impurities of many sorts, though it would have passed without the cases in Ge. It missed 11 of 52 measured levels, and we allowed at most a fifth. With each missed one put at a band edge, it was off by 17% of the gap on average, and a guess of mid-gap by 24%. That leaves out 54 more, which it hadn't settled or hadn't been run for. Of the 33 in hosts other than Ge it missed 2, and was off by 9%, against that guess's 24%."}, "notes": ["Charges from +4 to −2 were calculated, in a supercell of 60 atoms whose images lie 9.6 Å apart. There, at one mean-value k-point, away from Γ, VASP relaxed 36 defect structures with PBEsol, and then, with r²SCAN, the best at each charge that the defect held. A relaxation stops, often at its first step in the second functional, once it is predicted to gain under 4 meV more in the first or 8 meV in the second, and that gain is counted. One that runs out of steps may have up to 50 meV left. The size correction (after Kumagai and Oba) uses a static permittivity of 18 to 75 by axis.", "The remaining notes are on the crystal's structure and ground state.", "The gap in r²SCAN is typically 20 to 30% too narrow, by our tests."], "caution": "Some of these results are doubtful; see the notes after them.", "structure": {"origin_choice": 2, "cell": {"a": 3.601, "c": 5.228}, "sites": [["Zr", "2a", 0.75, 0.25, 0.75], ["O", "4d", 0.25, 0.25, 0.0532]], "relaxed_in": "r²SCAN", "starting_structure": "a calculated one from the Materials Project"}, "values": {"stable_charges": null, "transition_levels": null}, "ground_state": {"method": "r²SCAN", "program": "our DFT code", "energy_above_hull_meV_per_atom": 27, "magnetic_order": "none"}, "notes_on_the_results": {"notes": ["VASP then relaxed the perfect cell and seven of the defect's structures in HSE06, on the same lattice. The perfect cell's atoms hardly moved. The valence-band top is the perfect cell's highest level, moved by r²SCAN's step from its k-point to the true top. The gap of 5.72 eV is HSE06's by our DFT code on r²SCAN's structure, plus the 0.01 eV by which relaxing widened it at the cell's k-point.", "With r²SCAN, VASP also relaxed the states that are stable or nearly so in a larger supercell, of 144 atoms whose images lie 12.7 Å apart, and corrected them likewise. That changed their energies by +0.31 eV at +3, +0.18 eV at +2, +0.24 eV at +1, −0.10 eV at 0, +0.16 eV at −1 and +0.06 eV at −2. HSE06 wasn't run in that cell, and its energies at those charges are given the same changes. A still larger cell might move a level by up to as much again, either way.", "Its levels in HSE06 aren't settled, since not every run finished soundly.", "Counting from the valence-band top, the study from r²SCAN's energies, in HSE06's gap of 5.71 eV on r²SCAN's structure, has (+3/+2) at 0.82 eV; (+2/+1) at 1.29 eV; (+1/0) at 1.31 eV; (0/−2) at 1.54 eV. Not all of that study's levels are settled.", "These further numbers aren't settled. By HSE06's own states, at +3, +2, +1, 0, −1 and −2, (+3/+2) lies 0.75 eV above the valence-band top, (+2/0) lies 1.39 eV above the valence-band top and (0/−2) lies 1.58 eV above the valence-band top.", "This defect has settled charges or levels only in r²SCAN, so no other functional confirms them. The defect wasn't calculated in DD-RSH-CAM.", "Across a series of dopants on Zr's site in this crystal, r²SCAN, HSE06 and DD-RSH-CAM mostly agree on the trend of the levels that all three give as values. Among 11 dopants, 37 pairs of those levels have the same charges and lie at least 5% of the gap apart in some functional, and all three put 35 of these pairs in the same order. That leaves out any level that one of them doesn't settle, on which they may agree less. On whether a dopant can turn positive, negative, both or neither anywhere in the gap, they agree for 9 of the 9 whose stable charges all three give.", "The remaining notes are on the crystal's structure and ground state.", "The crystal lies 27 meV per atom above another structure of this formula, a measured one (COD 2300296) in space group P2_1/c."]}, "run_times": {"this_property": ["Our DFT code, r²SCAN single point (6 atoms, 150 k-points): 6 s on 4 vCPUs (Intel Xeon).", "Our DFT code, HSE06 single point with band energies (6 atoms, 72 k-points, bands at 4 k-points): 11 s on 16 vCPUs (AMD EPYC).", "Our DFT code, r²SCAN single point with band energies (6 atoms, 256 k-points, bands at 4 k-points): 9 s on 4 vCPUs (Intel Xeon).", "Our DFT code, r²SCAN DFPT Γ-point phonons, permittivity and Born charges with their ground state (6 atoms, 150 k-points, further k-points of its own for the field's response): 19 s on 4 vCPUs (AMD EPYC).", "pydefect, finite-size charge corrections, 45 runs: 2 to 4 s each on 4 vCPUs, summing to 1.7 min.", "Its runs, timed or not, include those on the perfect crystal, and the semilocal search for the defect's structures."]}}